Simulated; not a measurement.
{"formula": "CoH4C6O3", "space_group": "P-1", "property": "spin–orbit splittings at the band edges", "method": {"name": "r²SCAN with spin–orbit coupling", "program": "dft", "known_error": "In our tests on 11 semiconductors with no atom heavier than tellurium, r²SCAN's split-off energies were typically 5% under the measured ones (in Carrier and Wei, arXiv:cond-mat/0403409), while its gaps are usually too narrow, and its spin splittings have had only one test against measurement (Sakano et al., arXiv:1205.3005)."}, "notes": ["The bands, and so the gap, were made self-consistent with spin–orbit coupling, with no atom moved.", "The crystal has an inversion, which with time reversal keeps every level twofold, so no band's spins are split.", "Coordinates of k are in the reciprocal axes of the conventional cell.", "The remaining notes are on the crystal's structure and ground state.", "In a crystal of molecules, the gap in r²SCAN+rVV10 was typically 35 to 45% narrower than by G₀W₀ in our tests."], "structure": {"cell": {"a": 6.437, "b": 6.473, "c": 7.994, "alpha": 88.74, "beta": 78.67, "gamma": 77.42}, "sites": [["Co", "2i", 0.1561, 0.2784, 0.2461], ["H", "2i", 0.1052, 0.6807, 0.1817], ["H", "2i", 0.1686, 0.3579, 0.7318], ["H", "2i", 0.3768, 0.3521, 0.4918], ["H", "2i", 0.4069, 0.5197, 0.3059], ["C", "2i", 0.0031, 0.5975, 0.27], ["C", "2i", 0.0697, 0.7974, 0.8051], ["C", "2i", 0.0744, 0.516, 0.4203], ["C", "2i", 0.246, 0.0533, 0.3594], ["C", "2i", 0.3031, 0.4378, 0.393], ["C", "2i", 0.3408, 0.2765, 0.0486], ["O", "2i", 0.2132, 0.8507, 0.8429], ["O", "2i", 0.3089, 0.9145, 0.4409], ["O", "2i", 0.4608, 0.2683, 0.921]], "relaxed_in": "r²SCAN+rVV10", "starting_structure": "a measured one from the Crystallography Open Database"}, "values": {"r²SCAN_gap_without_the_coupling_eV": 3.0, "r²SCAN_gap_with_the_coupling_eV": 3.0, "valence_top_at": "Γ", "conduction_bottom_at": "zone-boundary point k = (0.5, 0, 0)", "valence_spin_splitting_meV": 0, "valence_spin_splitting_coefficient_α_eV_Å": 0, "conduction_spin_splitting_meV": 0, "conduction_spin_splitting_coefficient_α_eV_Å": 0}, "ground_state": {"method": "r²SCAN+rVV10", "program": "dft", "energy_above_hull_meV_per_atom": 313, "magnetic_order": "none"}, "notes_on_the_results": {"notes": ["Without the coupling, neither edge is a threefold level that lies clear of the other bands, so no split-off energy is given.", "The remaining notes are on the crystal's structure and ground state.", "Its volume ends 8% smaller than in the measured structure from which it began. The calculation leaves out thermal and zero-point expansion."]}, "run_times": {"this_property": ["r²SCAN single point, 2 runs (28 atoms): 6 s (36 k-points) and 15 s (140 k-points) on 16 vCPUs (AMD EPYC).", "r²SCAN single point with band energies, 3 runs (28 atoms, 36 k-points): from 5 s (bands at 30 k-points) to 10 s (bands at 112 k-points) on 16 vCPUs (AMD EPYC), summing to 23 s.", "r²SCAN+SOC single point with band energies (28 atoms, 36 k-points, with a search for the band edges over many further k-points): 18 s on 16 vCPUs (AMD EPYC).", "Together these used 17 vCPU-minutes."]}}